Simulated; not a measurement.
{"formula": "LiBeSb", "space_group": "P6_3mc", "property": "surface energy and band edges", "of": {"face": "(1 0 -1 0)", "termination": "half a plane of Li, with BeSb at 1.20 Å beneath it as cut"}, "method": {"name": "r²SCAN on a slab, with HSE06 for the band edges that are marked so", "program": "dft", "known_error": "In our tests on ten faces, ionisation energies were on average 0.4 eV off in HSE06 and 0.8 in r²SCAN, and up to 1.1 and 1.7 too low (MgO), and seven faces' affinities 0.3 and 0.4 eV off on average, and up to 0.9 and 1.2; the surface energy is untested."}, "notes": ["The band edges are the crystal's own, and leave out the face's states in the gap.", "The cut leaves half of one plane on each side, and a face that ends in a whole plane can have very different values.", "The cut breaks 21.3 Li–Sb (2.88 to 3.00 Å) and 7.1 Be–Sb (2.53 Å) bonds per nm², besides 7.1 Li–Be (2.60 Å) and 7.1 Li–Li (3.38 Å) contacts, for the two new faces together.", "The slab is bare and stoichiometric. A learned potential (PET-OMat) chose its cut and starting positions, from which r²SCAN relaxed it, with its middle held. A reconstruction may have been missed.", "The remaining notes are on the crystal's structure and ground state.", "A real form can lie above another if it is made at high pressure or temperature. DFT can also misrank two forms, as r²SCAN puts rutile above anatase, and hcp Co above bcc.", "With spin–orbit coupling a gap in r²SCAN is usually too narrow, so it needn't be nearer the real one than the gap without."], "caution": "The crystal's structure or ground state is in some doubt; see the notes after the results.", "structure": {"cell": {"a": 4.162, "c": 6.768}, "sites": [["Li", "2a", 0, 0, 0], ["Be", "2b", "1/3", "2/3", 0.1484], ["Sb", "2b", "1/3", "2/3", 0.7649]], "relaxed_in": "r²SCAN", "starting_structure": "a measured one from the Crystallography Open Database", "slab": {"atoms": 36, "thickness_A": 21.6, "surface_cell": {"a": 4.16, "b": 6.77, "gamma": 90.0}}}, "values": {"surface_energy_J_per_m2": 0.67, "ionisation_energy_eV": 3.0, "electron_affinity_eV": 1.87, "ionisation_energy_hse06_eV": 3.15, "electron_affinity_hse06_eV": 1.82, "gap_at_face_eV": 0.69, "empty_surface_states_below_conduction_bottom_eV": 0.43, "tensile_surface_stress_averaged_over_directions_N_per_m": -0.4, "outer_atoms_move_out_from_slab_middle_A": {"Li": -0.31}}, "ground_state": {"method": "r²SCAN", "program": "dft", "energy_above_hull_meV_per_atom": 15, "magnetic_order": "none"}, "notes_on_the_results": {"notes": ["The values leave out spin–orbit coupling, which takes the crystal's gap from 1.12 to 0.94 eV, and can move both band edges.", "The remaining notes are on the crystal's structure and ground state.", "The crystal lies 15 meV per atom above another structure of this formula, one from the Materials Project in space group F-43m.", "Without spin–orbit coupling, a narrow gap in r²SCAN of a compound of Sb, Te, Hg or Tl can be too wide as well as too narrow."]}, "run_times": {"this_property": ["The learned potential PET-OMat, first guess at the structure, which DFT may not use (6 atoms): 7 s on 4 vCPUs (Intel Xeon).", "The learned potential PET-OMat, screening and relaxations of candidate slabs, 4 runs (at most 128 atoms): from 29 s (1 face) to 3.0 min (12 faces) on 16 vCPUs (Intel Xeon), summing to 4.9 min.", "r²SCAN single point, 11 runs: from 4 s (6 atoms, 100 k-points) to 82 s (6 atoms, 1,911 k-points) on 4 vCPUs (Intel Xeon), summing to 5.0 min.", "r²SCAN single point, 7 runs: from 11 s (36 atoms, 35 k-points, cell with vacuum) to 3.6 min (84 atoms, 49 k-points, cell with vacuum) on 16 vCPUs, summing to 8.4 min.", "r²SCAN relaxation in a fixed cell, 4 runs (cell with vacuum): from 7 s (24 atoms, 12 k-points, 6 steps) to 15 s (48 atoms, 16 k-points, 4 steps) on 16 vCPUs, summing to 51 s.", "r²SCAN single point with band energies, 2 runs (cell with vacuum): 62 s (36 atoms, 35 k-points, bands at 26 k-points) and 77 s (48 atoms, 20 k-points, bands at 16 k-points) on 16 vCPUs (Intel Xeon).", "r²SCAN single point with band energies, 2 runs (6 atoms, bands at 1 k-point): 5 s (75 k-points) and 6 s (196 k-points) on 4 vCPUs (Intel Xeon).", "HSE06 single point with band energies (6 atoms, 196 k-points, bands at 3 k-points): 16 s on 16 vCPUs (AMD EPYC).", "HSE06 single point, 2 runs (cell with vacuum): 53 s (24 atoms, 12 k-points) and 63 s (30 atoms, 9 k-points) on 16 vCPUs (Intel Xeon).", "Together these used 5.3 vCPU-hours.", "These runs were for 5 cuts of its faces together."]}}